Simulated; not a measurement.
{"formula": "Cs2KPu3O12", "space_group": "R-3m", "property": "relaxed structure and formation energy", "method": {"name": "r²SCAN+U (U = 1 eV on Pu)", "program": "dft", "known_error": "On 18 oxides and halides of Np and Pu in our tests, each left out of the fit of its elements' energies, it missed measured formation enthalpies by 0.04 eV per atom on average, but, partly against estimated enthalpies, it put some halides 0.05 to 0.27 too low."}, "notes": ["A learned potential took the relaxation's first steps, and DFT finished it. No distortion of lower symmetry was looked for, except any that an order of spins or orbitals brings, so the crystal may be unstable against one.", "The values with spin–orbit coupling rest on a further run, with no atom moved and the spins started along c. All the others leave it out.", "The hull is built from a list of measured and predicted phases of these elements, in the same method. Most of those were relaxed by a learned potential and then loosely by DFT, which in a few left the potential's cell as it was.", "The energies of the metals with a U, and of O₂, F₂ and Cl₂, each have a shift that is fitted to measured formation enthalpies.", "The density takes Pu's mass number as 244.", "A label such as O1 counts that element's sites, in the structure's order.", "The formation energy is relative to bcc Cs, bcc K, Pu's fitted energy and O₂'s fitted energy.", "Our list of phases has no other structure of this formula, so none was compared.", "The moments on plutonium are the spins alone, without the orbital moment, which opposes the spin and is usually as large or larger. The real moments on plutonium, and their order, may be quite different, or they may vanish.", "Plutonium has no stable isotope, so this crystal is radioactive.", "The formation energy isn't corrected for spin–orbit coupling.", "In our tests on NpO₂ and PuO₂, the gap in r²SCAN+U was 0.9 to 1.4 eV too narrow (against the measured gaps in McCleskey et al., J. Appl. Phys. 113, 013515, 2013).", "With spin–orbit coupling a gap in r²SCAN+U is usually too narrow, so it needn't be nearer the real one than the gap without.", "r²SCAN+U can choose the wrong magnetic order, or give one to a crystal that really has none."], "caution": "Some of these results are doubtful; see the notes after them.", "values": {"formation_energy_eV_per_atom": -2.33, "energy_above_hull_meV_per_atom": 32, "band_gap_eV": 1.35, "gap_is_direct": false, "least_direct_gap_eV": 1.43, "density_g_per_cm3": 6.13, "volume_Å3_per_atom": 18.49, "magnetic_order": "ferrimagnetic", "kind_of_order_is_decided_in_this_method": false, "net_moment_μB_per_formula_unit": 1.0, "band_gap_with_spin_orbit_eV": 0.93, "dimensions_of_bonding": 3, "is_polar": false, "nearest_neighbours_Å": {"Pu–O": 1.79, "K–O": 2.91, "Cs–O": 3.08}, "neighbours": {"Cs": "9 O (3 at 3.08, 3 at 3.27 and 3 at 3.62 Å) [6 more O at 4.01 Å]", "K": "12 O (6 at 2.91 and 6 at 3.23 Å)", "Pu": "6 O (2 at 1.79 and 4 at 2.11 Å, the nearest two 180° apart) [PuO₆ octahedron, uneven bonds]", "O1": "2 Pu at 2.11 Å (142° apart), 1 K at 3.23 Å and 2 Cs at 3.27 and 3.62 Å", "O2": "1 Pu at 1.79 Å, 1 K at 2.91 Å and 1 Cs at 3.08 Å"}, "shortest_distances_of_other_pairs_Å": {"K–Pu": 3.8, "Cs–Cs": 3.83, "Pu–Pu": 3.99}, "lowest_mixture_of_other_formulas": [{"formula": "CsPuO4", "space_group": "P2_1/c", "share_of_atoms": 0.667, "formation_energy_eV_per_atom": -2.352, "structure_is_by_analogy": true}, {"formula": "K2Pu2O7", "space_group": "P-1", "share_of_atoms": 0.306, "formation_energy_eV_per_atom": -2.598, "structure_is_by_analogy": true}, {"formula": "O2", "share_of_atoms": 0.028}], "energy_above_that_mixture_meV_per_atom": 32}, "structure": {"cell": {"a": 7.981, "c": 18.101}, "sites": [["Cs", "6c", 0, 0, 0.3941], ["K", "3a", 0, 0, 0], ["Pu", "9d", 0.5, 0, 0.5], ["O", "18h", 0.1274, 0.8726, 0.1493], ["O", "18h", 0.1434, 0.8566, 0.7359]], "relaxed_in": "r²SCAN+U (U = 1 eV on Pu)", "before_relaxation": {"source": "a calculated one from the Alexandria database", "space_group": "R-3m", "cell": {"a": 8.055, "c": 18.667}, "sites": [["Cs", "6c", 0, 0, 0.3901], ["K", "3a", 0, 0, 0], ["Pu", "9d", 0.5, 0, 0.5], ["O", "18h", 0.1266, 0.8734, 0.1542], ["O", "18h", 0.1492, 0.8508, 0.7358]]}}, "notes_on_the_results": {"notes": ["Through its 6 O, Pu shares corners with 4 Pu (Pu–O–Pu 142°). That count leaves out Cs and K.", "The magnetic order is undecided, since the lowest states are too close to rank with confidence.", "Occupations of the f shells' natural orbitals, out of 1 for each spin, with U = 1 eV on Pu: Pu, majority 0.99, 0.65, 0.41, 0.39, 0.27, 0.26, 0.18 and minority 0.59, 0.29 × 2, 0.22, 0.21, 0.17, 0.00. These 5f orbitals are found without spin–orbit coupling, which would mix them, so the real states are combinations of them.", "The electrons with a U may settle in several states, and this is the lowest that a search found in this cell.", "The band gap runs from the top of the valence bands at the zone-boundary point k = (0, 0, 1.5) in the minority spin to the bottom of the conduction bands at Γ in the other. The least direct gap within one spin lies at the zone-boundary point k = (0, 0, 1.5). Here k is in the reciprocal axes of the conventional cell."]}, "run_times": {"relaxation_and_ground_state": ["The learned potential PET-OMat, first guess at the structure, which DFT may not use (18 atoms): 15 s on 4 vCPUs (AMD EPYC).", "r²SCAN+U single point, 9 runs: from 18 s (18 atoms, 32 k-points, spin-polarised, light settings) to 68 s (18 atoms, 3×3×3 k-mesh, spin-polarised, light settings) on 4 vCPUs, summing to 7.1 min.", "r²SCAN+U single point, 8 runs (spin-polarised): from 27 s (36 atoms, 16 k-points, light settings) to 4.0 min (36 atoms, 64 k-points) on 16 vCPUs (Intel Xeon), summing to 9.5 min.", "r²SCAN+U search for the lowest filling of the orbitals, 2 runs (18 atoms, 2×2×2 k-mesh, spin-polarised, light settings): 14 to 95 s each on 4 vCPUs.", "r²SCAN+U relaxation (18 atoms, 3×3×3 k-mesh, spin-polarised, 10 steps): 93 s on 16 vCPUs (Intel Xeon).", "r²SCAN+U single point with band energies, 3 runs (18 atoms, spin-polarised): from 35 s (3×3×3 k-mesh, bands at 12 k-points) to 98 s (128 k-points, bands at 86 k-points) on 16 vCPUs (Intel Xeon), summing to 3.3 min.", "r²SCAN+U+SOC single point with band energies, 2 runs (18 atoms, 3×3×3 k-mesh): 2.9 min (bands at 12 k-points) and 12 min (with a search for the band edges over many further k-points) on 16 vCPUs (Intel Xeon).", "Together these used 8.4 vCPU-hours."]}}